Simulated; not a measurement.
{"formula": "TlGdTe2", "space_group": "R-3m", "property": "orbital make-up of the electronic states", "method": {"name": "r²SCAN+rVV10, with Löwdin's projections of the states", "program": "our DFT code", "known_error": "In our tests on 61 crystals, our DFT code and VASP agreed within 0.05 eV on a centre and 1 point on a share nine times in ten, but another choice of orbitals often changes a share by 10 to 60% of itself, and typically moves a centre by 0.1 eV, or by 0.3 for an early metal's d and 0.7 for a metal's p."}, "notes": ["Our DFT code projects the states on free atoms' orbitals, made orthogonal by Löwdin's method, and our own script averages over energy, so counts and shares are approximate.", "A shell's centre is the mean energy of the middle 80% of its filled states, over all its element's atoms, and its marks are the means around their 10% and 90% points. Its count includes its share of the bonds, so a formally empty shell has one too.", "r²SCAN puts Gd's filled 4f states about 3 eV too high, and its empty ones too low.", "The shares of the highest filled and the lowest empty state are means over any states that are degenerate with them. Those within 0.3 eV can differ, since a flatter band nearby can outweigh that state.", "The rest of the states lies in shells that aren't named, such as most elements' outer s, or in no orbital, as between the atoms. Most metals' empty p shells aren't projected on, so their neighbours' counts and shares take in part of that weight.", "The d shell of Gd is wide enough to take in part of the neighbours' states, so its weight in the filled states can be too high.", "These states are calculated without spin–orbit coupling, which would split Gd 4f, Te 5p and Tl 6p.", "The remaining notes are on the crystal's structure and ground state.", "Without spin–orbit coupling, a narrow gap in r²SCAN+rVV10 of a compound of Sb, Te, Hg or Tl can be too wide as well as too narrow.", "With spin–orbit coupling a gap in r²SCAN+rVV10 is usually too narrow, so it needn't be nearer the real one than the gap without.", "r²SCAN+rVV10 can choose the wrong magnetic order, or give one to a crystal that really has none."], "structure": {"cell": {"a": 4.447, "c": 24.242}, "sites": [["Tl", "3a", 0, 0, 0], ["Gd", "3b", 0, 0, 0.5], ["Te", "6c", 0, 0, 0.2392]], "relaxed_in": "r²SCAN+rVV10", "starting_structure": "a calculated one from the Materials Project"}, "values": {"filled_shells": {"Tl 6s": {"electrons_per_atom": 1.9, "centre_eV": -5.29, "lower_mark_eV": -6.4, "upper_mark_eV": -1.6}, "Tl 6p": {"electrons_per_atom": 1.0, "centre_eV": null, "lower_mark_eV": null, "upper_mark_eV": -2.1}, "Gd 5d": {"electrons_per_atom": 1.9, "centre_eV": null, "lower_mark_eV": null, "upper_mark_eV": -1.7}, "Gd 4f": {"electrons_per_atom": 7.1, "centre_eV": -5.93, "lower_mark_eV": -6.0, "upper_mark_eV": -5.9}, "Te 5s": {"electrons_per_atom": 1.7, "centre_eV": -11.1, "lower_mark_eV": -11.8, "upper_mark_eV": -9.8}, "Te 5p": {"electrons_per_atom": 4.5, "centre_eV": -2.57, "lower_mark_eV": -4.4, "upper_mark_eV": -1.4}}, "shares_within_0.3_eV_of_the_valence_band_top_percent": {"Te 5p": 65, "Tl 6s": 21, "Gd 4f": 9, "Gd 5d": 2, "Tl 6p": 2, "Te 5s": 1, "the rest": 1}, "shares_within_0.3_eV_of_the_conduction_band_bottom_percent": {"Gd 4f": 77, "Gd 5d": 16, "Tl 6p": 2, "Te 5p": 2, "the rest": 3}, "shares_of_the_highest_filled_state_percent": {"Te 5p": 65, "Tl 6s": 21, "Gd 4f": 12, "Te 5s": 1, "the rest": 1}, "shares_of_the_lowest_empty_state_percent": {"Gd 5d": 70, "Gd 4f": 9, "Te 5p": 7, "Tl 6p": 3, "Te 5s": 1, "the rest": 10}}, "ground_state": {"method": "r²SCAN+rVV10", "program": "our DFT code", "energy_above_hull_meV_per_atom": 0, "magnetic_order": "antiferromagnetic"}, "notes_on_the_results": {"notes": ["Part of Tl 6p lies far down, among the s bands, which pull its lower mark down to −11.2 eV, and can pull its centre too, which comes out at −4.51 eV, so neither is given as a value.", "Part of Gd 5d lies far down, among the s bands, which pull its lower mark down to −9.8 eV, and can pull its centre too, which comes out at −3.23 eV, so neither is given as a value.", "Energies are from the valence-band top, and states are counted down to −12 eV, or −17 for Tl 6s, Tl 6p, Gd 5d, Te 5s and Te 5p. A shell may have gaps between its marks, so its centre is a mean and needn't be a level. Weight in a distant band can pull a mark far out, and the centre too."]}, "run_times": {"this_property": ["Our DFT code, r²SCAN+rVV10 single point with density of states (8 atoms, 196 k-points, 1,352-point k-mesh for the density of states, spin-polarised): 69 s on 16 vCPUs (AMD EPYC)."]}}